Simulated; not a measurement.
{"formula": "CsCrP2O7", "space_group": "P2_1/c", "property": "infrared spectrum", "method": {"name": "r²SCAN+U (U = 1 eV on Cr), from the harmonic vibrations at Γ and the Born charges, with those charges from Berry phases, and with the electronic permittivity in HSE06", "program": "dft", "known_error": "In our tests of r²SCAN on 200 measured infrared and Raman lines of 41 crystals, half of the frequencies were within 1.6% and nine in ten within 7%, soft ones worst, but no intensity was compared with a measurement; none of those tests was on a magnet."}, "notes": ["In our tests HSE06's electronic permittivity was 5% below the measured one in MnO, and 7 to 25% below PBEsol+U's in four oxides.", "By symmetry, the optical modes are 33Ag + 33Bg, seen in Raman spectra alone; and 32Au + 31Bu, seen in infrared spectra alone.", "Only a few kinds of bond are examined in naming a mode's motion, so it may also stretch others.", "The lines are at their harmonic, transverse frequencies. Stability away from Γ wasn't calculated. Intensities are areas, averaged over directions and for a mole of the formula as it's written. A relative one has the largest as 100, and is null where symmetry forbids the line. Brackets give the direction of the field that is absorbed. Only the main shares of the kinetic energy are given.", "The remaining notes are on the crystal's structure and ground state.", "In our tests on oxides, the gap in r²SCAN with a U missed measured ones by 0.5 eV on average, and was about as often too wide as too narrow.", "r²SCAN+U can choose the wrong magnetic order, or give one to a crystal that really has none."], "caution": "Some of these results are doubtful; see the notes after them.", "values": {"infrared_active_lines": 63, "strongest_line_cm-1": 1153, "its_intensity_km_per_mol": 1869, "total_intensity_km_per_mol": 9293, "highest_polar_longitudinal_frequency_cm-1": 1274, "lines": [{"frequency_cm-1": 44, "symmetry": "Ag", "relative_intensity": null, "raman_active": true, "kinetic_energy": "Cs 97%"}, {"frequency_cm-1": 50, "symmetry": "Bg", "relative_intensity": null, "raman_active": true, "kinetic_energy": "Cs 87%"}, {"frequency_cm-1": 51, "symmetry": "Bu (⊥ b)", "relative_intensity": 0, "raman_active": false, "kinetic_energy": "Cs 85%"}, {"frequency_cm-1": 55, "symmetry": "Au (∥ b)", "relative_intensity": 0, "raman_active": false, "kinetic_energy": "Cs 88%"}, {"frequency_cm-1": 64, "symmetry": "Bg", "relative_intensity": null, "raman_active": true, "kinetic_energy": "Cs 55%, O 39%"}, {"frequency_cm-1": 66, "symmetry": "Ag", "relative_intensity": null, "raman_active": true, "kinetic_energy": "Cs 81%"}, {"frequency_cm-1": 73, "symmetry": "Bg", "relative_intensity": null, "raman_active": true, "kinetic_energy": "Cs 86%"}, {"frequency_cm-1": 78, "symmetry": "Ag", "relative_intensity": null, "raman_active": true, "kinetic_energy": "Cs 81%"}, {"frequency_cm-1": 81, "symmetry": "Bu (⊥ b)", "relative_intensity": 0, "raman_active": false, "kinetic_energy": "Cs 76%"}, {"frequency_cm-1": 81, "symmetry": "Au (∥ b)", "relative_intensity": 0, "raman_active": false, "kinetic_energy": "Cs 72%, O 18%"}, {"frequency_cm-1": 84, "symmetry": "Bg", "relative_intensity": null, "raman_active": true, "kinetic_energy": "O 75%"}, {"frequency_cm-1": 93, "symmetry": "Au (∥ b)", "relative_intensity": 0, "raman_active": false, "kinetic_energy": "Cs 66%, O 27%"}, {"frequency_cm-1": 104, "symmetry": "Au (∥ b)", "relative_intensity": 0, "raman_active": false, "kinetic_energy": "O 64%, P 25%"}, {"frequency_cm-1": 104, "symmetry": "Ag", "relative_intensity": null, "raman_active": true, "kinetic_energy": "O 59%, Cs 24%"}, {"frequency_cm-1": 108, "symmetry": "Bg", "relative_intensity": null, "raman_active": true, "kinetic_energy": "Cs 55%, O 36%"}, {"frequency_cm-1": 113, "symmetry": "Au (∥ b)", "relative_intensity": 0, "raman_active": false, "kinetic_energy": "O 61%, Cs 26%"}, {"frequency_cm-1": 117, "symmetry": "Bu (⊥ b)", "relative_intensity": 1, "raman_active": false, "kinetic_energy": "Cs 62%, O 18%"}, {"frequency_cm-1": 118, "symmetry": "Ag", "relative_intensity": null, "raman_active": true, "kinetic_energy": "O 61%, P 29%", "motion": "shifts P₂O₇ groups"}, {"frequency_cm-1": 125, "symmetry": "Ag", "relative_intensity": null, "raman_active": true, "kinetic_energy": "O 60%, Cr 19%, P 17%"}, {"frequency_cm-1": 139, "symmetry": "Au (∥ b)", "relative_intensity": 0, "raman_active": false, "kinetic_energy": "O 56%, P 29%", "motion": "shifts P₂O₇ groups"}, {"frequency_cm-1": 146, "symmetry": "Bg", "relative_intensity": null, "raman_active": true, "kinetic_energy": "O 66%, P 25%", "motion": "shifts P₂O₇ groups"}, {"frequency_cm-1": 149, "symmetry": "Ag", "relative_intensity": null, "raman_active": true, "kinetic_energy": "O 72%, P 20%"}, {"frequency_cm-1": 163, "symmetry": "Bg", "relative_intensity": null, "raman_active": true, "kinetic_energy": "O 71%, Cr 16%"}, {"frequency_cm-1": 169, "symmetry": "Bu (⊥ b)", "relative_intensity": 0, "raman_active": false, "kinetic_energy": "O 97%", "motion": "bends P₂O₇ groups"}, {"frequency_cm-1": 175, "symmetry": "Bg", "relative_intensity": null, "raman_active": true, "kinetic_energy": "O 67%, P 25%", "motion": "shifts P₂O₇ groups"}, {"frequency_cm-1": 180, "symmetry": "Bu (⊥ b)", "relative_intensity": 0, "raman_active": false, "kinetic_energy": "O 84%", "motion": "bends P₂O₇ groups"}, {"frequency_cm-1": 180, "symmetry": "Au (∥ b)", "relative_intensity": 0, "raman_active": false, "kinetic_energy": "O 86%"}, {"frequency_cm-1": 188, "symmetry": "Ag", "relative_intensity": null, "raman_active": true, "kinetic_energy": "O 88%"}, {"frequency_cm-1": 189, "symmetry": "Ag", "relative_intensity": null, "raman_active": true, "kinetic_energy": "O 73%"}, {"frequency_cm-1": 194, "symmetry": "Au (∥ b)", "relative_intensity": 0, "raman_active": false, "kinetic_energy": "O 84%", "motion": "bends P₂O₇ groups"}, {"frequency_cm-1": 197, "symmetry": "Bu (⊥ b)", "relative_intensity": 0, "raman_active": false, "kinetic_energy": "O 78%, P 19%", "motion": "bends P₂O₇ groups"}, {"frequency_cm-1": 204, "symmetry": "Bu (⊥ b)", "relative_intensity": 0, "raman_active": false, "kinetic_energy": "O 74%, P 21%", "motion": "turns P₂O₇ groups"}, {"frequency_cm-1": 209, "symmetry": "Bg", "relative_intensity": null, "raman_active": true, "kinetic_energy": "O 69%, P 22%"}, {"frequency_cm-1": 218, "symmetry": "Ag", "relative_intensity": null, "raman_active": true, "kinetic_energy": "O 71%, Cr 16%", "motion": "turns P₂O₇ groups"}, {"frequency_cm-1": 223, "symmetry": "Bg", "relative_intensity": null, "raman_active": true, "kinetic_energy": "O 77%", "motion": "bends P₂O₇ groups"}, {"frequency_cm-1": 229, "symmetry": "Au (∥ b)", "relative_intensity": 0, "raman_active": false, "kinetic_energy": "O 86%"}, {"frequency_cm-1": 238, "symmetry": "Bu (⊥ b)", "relative_intensity": 0, "raman_active": false, "kinetic_energy": "O 79%, P 18%", "motion": "turns P₂O₇ groups"}, {"frequency_cm-1": 246, "symmetry": "Bg", "relative_intensity": null, "raman_active": true, "kinetic_energy": "O 72%, P 21%"}, {"frequency_cm-1": 250, "symmetry": "Bu (⊥ b)", "relative_intensity": 2, "raman_active": false, "kinetic_energy": "O 81%"}, {"frequency_cm-1": 250, "symmetry": "Au (∥ b)", "relative_intensity": 0, "raman_active": false, "kinetic_energy": "O 49%, Cr 47%"}, {"frequency_cm-1": 253, "symmetry": "Ag", "relative_intensity": null, "raman_active": true, "kinetic_energy": "O 65%, Cr 26%", "motion": "bends P₂O₇ groups"}, {"frequency_cm-1": 264, "symmetry": "Ag", "relative_intensity": null, "raman_active": true, "kinetic_energy": "O 62%, Cr 32%"}, {"frequency_cm-1": 272, "symmetry": "Au (∥ b)", "relative_intensity": 2, "raman_active": false, "kinetic_energy": "O 71%, Cr 19%", "motion": "bends P₂O₇ groups"}, {"frequency_cm-1": 295, "symmetry": "Bg", "relative_intensity": null, "raman_active": true, "kinetic_energy": "Cr 50%, O 45%"}, {"frequency_cm-1": 302, "symmetry": "Bu (⊥ b)", "relative_intensity": 1, "raman_active": false, "kinetic_energy": "O 81%", "motion": "bends P₂O₇ groups"}, {"frequency_cm-1": 302, "symmetry": "Au (∥ b)", "relative_intensity": 1, "raman_active": false, "kinetic_energy": "O 67%, P 19%"}, {"frequency_cm-1": 308, "symmetry": "Bu (⊥ b)", "relative_intensity": 0, "raman_active": false, "kinetic_energy": "O 73%, Cr 22%", "motion": "bends P₂O₇ groups"}, {"frequency_cm-1": 308, "symmetry": "Ag", "relative_intensity": null, "raman_active": true, "kinetic_energy": "O 57%, Cr 30%"}, {"frequency_cm-1": 312, "symmetry": "Bg", "relative_intensity": null, "raman_active": true, "kinetic_energy": "O 59%, Cr 36%"}, {"frequency_cm-1": 316, "symmetry": "Au (∥ b)", "relative_intensity": 4, "raman_active": false, "kinetic_energy": "O 76%", "motion": "bends P₂O₇ groups"}, {"frequency_cm-1": 320, "symmetry": "Bu (⊥ b)", "relative_intensity": 1, "raman_active": false, "kinetic_energy": "O 69%, Cr 20%", "motion": "bends P₂O₇ groups"}, {"frequency_cm-1": 324, "symmetry": "Ag", "relative_intensity": null, "raman_active": true, "kinetic_energy": "Cr 47%, O 40%"}, {"frequency_cm-1": 324, "symmetry": "Bg", "relative_intensity": null, "raman_active": true, "kinetic_energy": "O 65%, Cr 24%", "motion": "bends P₂O₇ groups"}, {"frequency_cm-1": 326, "symmetry": "Au (∥ b)", "relative_intensity": 0, "raman_active": false, "kinetic_energy": "O 62%, Cr 33%"}, {"frequency_cm-1": 326, "symmetry": "Bu (⊥ b)", "relative_intensity": 1, "raman_active": false, "kinetic_energy": "O 59%, Cr 38%", "motion": "bends P₂O₇ groups"}, {"frequency_cm-1": 344, "symmetry": "Bg", "relative_intensity": null, "raman_active": true, "kinetic_energy": "O 49%, Cr 46%"}, {"frequency_cm-1": 346, "symmetry": "Bu (⊥ b)", "relative_intensity": 24, "raman_active": false, "kinetic_energy": "Cr 60%, O 33%"}, {"frequency_cm-1": 354, "symmetry": "Ag", "relative_intensity": null, "raman_active": true, "kinetic_energy": "O 88%", "motion": "bends P₂O₇ groups"}, {"frequency_cm-1": 357, "symmetry": "Au (∥ b)", "relative_intensity": 5, "raman_active": false, "kinetic_energy": "O 73%, Cr 22%"}, {"frequency_cm-1": 358, "symmetry": "Ag", "relative_intensity": null, "raman_active": true, "kinetic_energy": "O 76%", "motion": "bends P₂O₇ groups"}, {"frequency_cm-1": 364, "symmetry": "Bg", "relative_intensity": null, "raman_active": true, "kinetic_energy": "O 82%, P 16%", "motion": "bends P₂O₇ groups"}, {"frequency_cm-1": 365, "symmetry": "Ag", "relative_intensity": null, "raman_active": true, "kinetic_energy": "O 73%, Cr 18%", "motion": "bends P₂O₇ groups"}, {"frequency_cm-1": 376, "symmetry": "Bu (⊥ b)", "relative_intensity": 14, "raman_active": false, "kinetic_energy": "O 61%, Cr 36%", "motion": "stretches Cr–O"}, {"frequency_cm-1": 379, "symmetry": "Bg", "relative_intensity": null, "raman_active": true, "kinetic_energy": "O 63%, Cr 28%", "motion": "stretches Cr–O"}, {"frequency_cm-1": 382, "symmetry": "Au (∥ b)", "relative_intensity": 5, "raman_active": false, "kinetic_energy": "O 62%, Cr 29%", "motion": "bends P₂O₇ groups"}, {"frequency_cm-1": 396, "symmetry": "Au (∥ b)", "relative_intensity": 12, "raman_active": false, "kinetic_energy": "O 85%", "motion": "bends P₂O₇ groups"}, {"frequency_cm-1": 401, "symmetry": "Bu (⊥ b)", "relative_intensity": 0, "raman_active": false, "kinetic_energy": "O 89%", "motion": "bends P₂O₇ groups"}, {"frequency_cm-1": 404, "symmetry": "Bg", "relative_intensity": null, "raman_active": true, "kinetic_energy": "O 85%", "motion": "bends P₂O₇ groups"}, {"frequency_cm-1": 411, "symmetry": "Ag", "relative_intensity": null, "raman_active": true, "kinetic_energy": "O 79%, Cr 15%", "motion": "bends P₂O₇ groups"}, {"frequency_cm-1": 427, "symmetry": "Ag", "relative_intensity": null, "raman_active": true, "kinetic_energy": "O 84%", "motion": "bends P₂O₇ groups"}, {"frequency_cm-1": 430, "symmetry": "Bu (⊥ b)", "relative_intensity": 4, "raman_active": false, "kinetic_energy": "O 81%", "motion": "bends P₂O₇ groups"}, {"frequency_cm-1": 431, "symmetry": "Au (∥ b)", "relative_intensity": 5, "raman_active": false, "kinetic_energy": "O 81%", "motion": "bends P₂O₇ groups"}, {"frequency_cm-1": 432, "symmetry": "Bg", "relative_intensity": null, "raman_active": true, "kinetic_energy": "O 82%", "motion": "bends P₂O₇ groups"}, {"frequency_cm-1": 464, "symmetry": "Bu (⊥ b)", "relative_intensity": 0, "raman_active": false, "kinetic_energy": "O 69%, P 27%", "motion": "bends P₂O₇ groups"}, {"frequency_cm-1": 465, "symmetry": "Bg", "relative_intensity": null, "raman_active": true, "kinetic_energy": "O 79%, P 19%", "motion": "bends P₂O₇ groups"}, {"frequency_cm-1": 470, "symmetry": "Ag", "relative_intensity": null, "raman_active": true, "kinetic_energy": "O 73%, P 21%", "motion": "bends P₂O₇ groups"}, {"frequency_cm-1": 472, "symmetry": "Au (∥ b)", "relative_intensity": 0, "raman_active": false, "kinetic_energy": "O 65%, P 25%", "motion": "bends P₂O₇ groups"}, {"frequency_cm-1": 478, "symmetry": "Bu (⊥ b)", "relative_intensity": 3, "raman_active": false, "kinetic_energy": "O 66%, P 29%", "motion": "bends P₂O₇ groups"}, {"frequency_cm-1": 480, "symmetry": "Au (∥ b)", "relative_intensity": 0, "raman_active": false, "kinetic_energy": "O 73%, P 24%", "motion": "bends P₂O₇ groups"}, {"frequency_cm-1": 499, "symmetry": "Ag", "relative_intensity": null, "raman_active": true, "kinetic_energy": "O 71%, P 25%", "motion": "bends P₂O₇ groups"}, {"frequency_cm-1": 504, "symmetry": "Bg", "relative_intensity": null, "raman_active": true, "kinetic_energy": "O 73%, P 23%", "motion": "bends P₂O₇ groups"}, {"frequency_cm-1": 537, "symmetry": "Bu (⊥ b)", "relative_intensity": 25, "raman_active": false, "kinetic_energy": "O 58%, P 34%", "motion": "bends P₂O₇ groups"}, {"frequency_cm-1": 540, "symmetry": "Ag", "relative_intensity": null, "raman_active": true, "kinetic_energy": "O 57%, P 32%", "motion": "bends P₂O₇ groups"}, {"frequency_cm-1": 545, "symmetry": "Au (∥ b)", "relative_intensity": 0, "raman_active": false, "kinetic_energy": "O 57%, P 35%", "motion": "bends P₂O₇ groups"}, {"frequency_cm-1": 546, "symmetry": "Bg", "relative_intensity": null, "raman_active": true, "kinetic_energy": "O 57%, P 35%", "motion": "bends P₂O₇ groups"}, {"frequency_cm-1": 571, "symmetry": "Au (∥ b)", "relative_intensity": 0, "raman_active": false, "kinetic_energy": "O 63%, P 36%", "motion": "bends P₂O₇ groups"}, {"frequency_cm-1": 575, "symmetry": "Ag", "relative_intensity": null, "raman_active": true, "kinetic_energy": "O 68%, P 30%", "motion": "bends P₂O₇ groups"}, {"frequency_cm-1": 575, "symmetry": "Bu (⊥ b)", "relative_intensity": 8, "raman_active": false, "kinetic_energy": "O 64%, P 32%", "motion": "bends P₂O₇ groups"}, {"frequency_cm-1": 582, "symmetry": "Bg", "relative_intensity": null, "raman_active": true, "kinetic_energy": "O 68%, P 30%", "motion": "bends P₂O₇ groups"}, {"frequency_cm-1": 590, "symmetry": "Au (∥ b)", "relative_intensity": 0, "raman_active": false, "kinetic_energy": "O 79%, P 18%", "motion": "bends P₂O₇ groups"}, {"frequency_cm-1": 592, "symmetry": "Bu (⊥ b)", "relative_intensity": 2, "raman_active": false, "kinetic_energy": "O 73%, P 23%", "motion": "bends P₂O₇ groups"}, {"frequency_cm-1": 592, "symmetry": "Bg", "relative_intensity": null, "raman_active": true, "kinetic_energy": "O 79%, P 16%", "motion": "bends P₂O₇ groups"}, {"frequency_cm-1": 597, "symmetry": "Ag", "relative_intensity": null, "raman_active": true, "kinetic_energy": "O 79%, P 17%", "motion": "bends P₂O₇ groups"}, {"frequency_cm-1": 629, "symmetry": "Bu (⊥ b)", "relative_intensity": 4, "raman_active": false, "kinetic_energy": "O 77%, P 20%", "motion": "bends P₂O₇ groups"}, {"frequency_cm-1": 634, "symmetry": "Bg", "relative_intensity": null, "raman_active": true, "kinetic_energy": "O 73%, P 22%", "motion": "bends P₂O₇ groups"}, {"frequency_cm-1": 638, "symmetry": "Au (∥ b)", "relative_intensity": 0, "raman_active": false, "kinetic_energy": "O 68%, P 25%", "motion": "bends P₂O₇ groups"}, {"frequency_cm-1": 638, "symmetry": "Ag", "relative_intensity": null, "raman_active": true, "kinetic_energy": "O 69%, P 25%", "motion": "bends P₂O₇ groups"}, {"frequency_cm-1": 747, "symmetry": "Au (∥ b)", "relative_intensity": 7, "raman_active": false, "kinetic_energy": "P 50%, O 50%", "motion": "stretches P–O symmetrically"}, {"frequency_cm-1": 752, "symmetry": "Ag", "relative_intensity": null, "raman_active": true, "kinetic_energy": "P 50%, O 49%", "motion": "stretches P–O symmetrically"}, {"frequency_cm-1": 760, "symmetry": "Bg", "relative_intensity": null, "raman_active": true, "kinetic_energy": "O 50%, P 49%", "motion": "stretches P–O symmetrically"}, {"frequency_cm-1": 763, "symmetry": "Bu (⊥ b)", "relative_intensity": 0, "raman_active": false, "kinetic_energy": "O 51%, P 48%", "motion": "stretches P–O symmetrically"}, {"frequency_cm-1": 899, "symmetry": "Bu (⊥ b)", "relative_intensity": 60, "raman_active": false, "kinetic_energy": "O 80%, P 20%", "motion": "stretches P–O antisymmetrically"}, {"frequency_cm-1": 900, "symmetry": "Au (∥ b)", "relative_intensity": 0, "raman_active": false, "kinetic_energy": "O 79%, P 21%", "motion": "stretches P–O antisymmetrically"}, {"frequency_cm-1": 900, "symmetry": "Bg", "relative_intensity": null, "raman_active": true, "kinetic_energy": "O 79%, P 21%", "motion": "stretches P–O antisymmetrically"}, {"frequency_cm-1": 901, "symmetry": "Ag", "relative_intensity": null, "raman_active": true, "kinetic_energy": "O 78%, P 22%", "motion": "stretches P–O antisymmetrically"}, {"frequency_cm-1": 1021, "symmetry": "Au (∥ b)", "relative_intensity": 7, "raman_active": false, "kinetic_energy": "O 90%", "motion": "stretches P–O"}, {"frequency_cm-1": 1022, "symmetry": "Ag", "relative_intensity": null, "raman_active": true, "kinetic_energy": "O 90%", "motion": "stretches P–O"}, {"frequency_cm-1": 1024, "symmetry": "Bu (⊥ b)", "relative_intensity": 1, "raman_active": false, "kinetic_energy": "O 93%", "motion": "stretches P–O"}, {"frequency_cm-1": 1028, "symmetry": "Bg", "relative_intensity": null, "raman_active": true, "kinetic_energy": "O 95%", "motion": "stretches P–O"}, {"frequency_cm-1": 1053, "symmetry": "Au (∥ b)", "relative_intensity": 89, "raman_active": false, "kinetic_energy": "O 66%, P 34%", "motion": "stretches P–O"}, {"frequency_cm-1": 1055, "symmetry": "Bu (⊥ b)", "relative_intensity": 7, "raman_active": false, "kinetic_energy": "O 74%, P 26%", "motion": "stretches P–O"}, {"frequency_cm-1": 1056, "symmetry": "Ag", "relative_intensity": null, "raman_active": true, "kinetic_energy": "O 64%, P 35%", "motion": "stretches P–O antisymmetrically"}, {"frequency_cm-1": 1069, "symmetry": "Bg", "relative_intensity": null, "raman_active": true, "kinetic_energy": "O 74%, P 26%", "motion": "stretches P–O"}, {"frequency_cm-1": 1070, "symmetry": "Bg", "relative_intensity": null, "raman_active": true, "kinetic_energy": "O 66%, P 34%", "motion": "stretches P–O antisymmetrically"}, {"frequency_cm-1": 1070, "symmetry": "Ag", "relative_intensity": null, "raman_active": true, "kinetic_energy": "O 65%, P 35%", "motion": "stretches P–O antisymmetrically"}, {"frequency_cm-1": 1071, "symmetry": "Bu (⊥ b)", "relative_intensity": 38, "raman_active": false, "kinetic_energy": "O 64%, P 36%", "motion": "stretches P–O antisymmetrically"}, {"frequency_cm-1": 1072, "symmetry": "Au (∥ b)", "relative_intensity": 0, "raman_active": false, "kinetic_energy": "O 67%, P 33%", "motion": "stretches P–O antisymmetrically"}, {"frequency_cm-1": 1090, "symmetry": "Au (∥ b)", "relative_intensity": 18, "raman_active": false, "kinetic_energy": "O 73%, P 27%", "motion": "stretches P–O"}, {"frequency_cm-1": 1099, "symmetry": "Ag", "relative_intensity": null, "raman_active": true, "kinetic_energy": "O 71%, P 29%", "motion": "stretches P–O"}, {"frequency_cm-1": 1119, "symmetry": "Bu (⊥ b)", "relative_intensity": 28, "raman_active": false, "kinetic_energy": "O 64%, P 35%", "motion": "stretches P–O antisymmetrically"}, {"frequency_cm-1": 1126, "symmetry": "Bg", "relative_intensity": null, "raman_active": true, "kinetic_energy": "O 62%, P 38%", "motion": "stretches P–O antisymmetrically"}, {"frequency_cm-1": 1137, "symmetry": "Ag", "relative_intensity": null, "raman_active": true, "kinetic_energy": "O 63%, P 37%", "motion": "stretches P–O antisymmetrically"}, {"frequency_cm-1": 1148, "symmetry": "Au (∥ b)", "relative_intensity": 0, "raman_active": false, "kinetic_energy": "O 61%, P 39%", "motion": "stretches P–O antisymmetrically"}, {"frequency_cm-1": 1153, "symmetry": "Bu (⊥ b)", "relative_intensity": 100, "raman_active": false, "kinetic_energy": "O 63%, P 37%", "motion": "stretches P–O antisymmetrically"}, {"frequency_cm-1": 1159, "symmetry": "Bg", "relative_intensity": null, "raman_active": true, "kinetic_energy": "O 60%, P 40%", "motion": "stretches P–O antisymmetrically"}, {"frequency_cm-1": 1173, "symmetry": "Ag", "relative_intensity": null, "raman_active": true, "kinetic_energy": "O 65%, P 35%", "motion": "stretches P–O antisymmetrically"}, {"frequency_cm-1": 1228, "symmetry": "Bg", "relative_intensity": null, "raman_active": true, "kinetic_energy": "O 63%, P 37%", "motion": "stretches P–O antisymmetrically"}, {"frequency_cm-1": 1235, "symmetry": "Bu (⊥ b)", "relative_intensity": 6, "raman_active": false, "kinetic_energy": "O 63%, P 37%", "motion": "stretches P–O antisymmetrically"}, {"frequency_cm-1": 1257, "symmetry": "Au (∥ b)", "relative_intensity": 0, "raman_active": false, "kinetic_energy": "O 64%, P 36%", "motion": "stretches P–O antisymmetrically"}]}, "structure": {"cell": {"a": 7.689, "b": 9.898, "c": 8.348, "beta": 104.98}, "sites": [["Cs", "4e", 0.197, 0.2049, 0.04], ["Cr", "4e", 0.2407, 0.6016, 0.2592], ["P", "4e", 0.1292, 0.5947, 0.8335], ["P", "4e", 0.4232, 0.6264, 0.6827], ["O", "4e", 0.0173, 0.0031, 0.7673], ["O", "4e", 0.0935, 0.738, 0.7652], ["O", "4e", 0.1548, 0.5846, 0.0172], ["O", "4e", 0.3151, 0.5459, 0.7964], ["O", "4e", 0.318, 0.6022, 0.5059], ["O", "4e", 0.3889, 0.0668, 0.7698], ["O", "4e", 0.434, 0.7255, 0.2361]], "relaxed_in": "r²SCAN+U (U = 1 eV on Cr)", "starting_structure": "a calculated one from the Materials Project"}, "ground_state": {"method": "r²SCAN+U", "program": "dft", "energy_above_hull_meV_per_atom": 0, "magnetic_order": "antiferromagnetic"}, "notes_on_the_results": {"notes": ["The second strongest line, at 1053 cm⁻¹, is 89% as strong as the strongest, so a small error could make them change places.", "The Born charges, as means over directions and each element's atoms, are 1.40 for Cs, 3.66 for Cr, 3.89 for P and −1.83 for O. A line's dipole needn't follow from the mean Born charges, since their principal values run from −3.45 to −0.93 for O."]}, "run_times": {"this_property": ["r²SCAN+U finite-difference Γ-point phonons with their ground state (44 atoms, 16 k-points, spin-polarised): 56 min on 16 vCPUs (Intel Xeon).", "r²SCAN+U single point with Berry-phase polarisation, 67 runs (44 atoms, 3×3×3 k-mesh, spin-polarised): 31 s to 1.7 min each on 16 vCPUs, summing to 65 min.", "HSE06 single point (44 atoms, 6 k-points, spin-polarised): 1.9 min on 16 vCPUs (Intel Xeon).", "HSE06 DFPT permittivity and Born charges with their ground state (44 atoms, 6 k-points, further k-points of its own for the field's response, spin-polarised): 9.9 min on 32 vCPUs (Intel Xeon).", "Together these used 38 vCPU-hours."]}}